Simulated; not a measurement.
{"property": "hyperfine couplings of a paramagnetic defect, as ESR and ENDOR would see them", "host": "diamond", "formula": "C", "defect": "Mg on a site of C next to S on a site of C", "symbol": "Mg_C–S_C", "charge": -1, "spin_S": "1/2", "method": "Every coupling is calculated by DFT, and not measured, in the plane-wave PAW program VASP 6.6.1 (a patched build), with the tensors as in Szász, Hornos, Marsman and Gali (Phys. Rev. B 88, 075202). Each is under its method's name: the screened hybrid HSE06; DD-PBE0, an unscreened hybrid with a share of 1/ε∞ = 0.173 of exact exchange (with ε∞ from r²SCAN in our DFT code); the meta-GGA r²SCAN; or the GGA PBEsol. With less exact exchange a trapped carrier tends to spread further. The cell has 216 sites, on r²SCAN's lattice from our DFT code, with the Γ point alone, a cutoff of 405 eV and the PAW files C, Mg_pv and S_GW. The starting structure and the spin came from an earlier search over sites, shapes and spins, in r²SCAN and HSE06 in our DFT code. HSE06 relaxed it at that spin, aiming at forces under 0.05 eV/Å. Each method was then made self-consistent at that one structure and spin, from HSE06's orbitals. The contact term includes VASP's perturbative term for the core's polarisation at C, which VASP finds with a GGA's potential in every method. It leaves out the frozen core's polarisation at Mg and S. The calculation is scalar-relativistic, with no spin–orbit coupling, and so has no g shift and no orbital term. It has no vibrations either. Nuclear spins, moments and abundances are from EasySpin's table, after Stone (IAEA INDC(NDS)-0658 and 0650).", "lab_check": "For nuclei other than transition-metal guests' own, the method passed its check against 73 measured couplings of 45 centres: HSE06's median error in a coupling's size was 7%, with 65 within 30%. DD-PBE0's was 7%, r²SCAN's 10% and PBEsol's 19%. HSE06's median error in 16 measured quadrupole couplings' sizes was 8%, and 58 of 71 centres had the point group of their source's model. Signs weren't checked, and many of the measured values were read from abstracts or from others' tables. Another 8 measured centres have no finished calculation.", "known_error": "In tests in HSE06 on a few centres, the largest coupling of the atom with the most spin changed by up to 7% in a cell twice as large (5 centres, in SiC, AlN, Si₃N₄ and HfO₂), by up to 3% with a higher cutoff and finer grids (9 centres), and by under 1% when relaxed further (10). In the first two of those tests, weaker couplings changed by up to 11% and 6%. All of those were at the Γ point. For five more centres in smaller cells of InGaZnO₄, In₂O₃ and ZnO, three of them at a mean-value point, the higher cutoff and finer grids changed none by over 4%. In narrower gaps the spin reaches further, and the errors are larger: for Se⁺ in Si, in PBEsol, 512 sites on a mesh changed the nearest Si's coupling by about 20%, and a weaker one by over a factor of two. Each PAW file was tested on a few small radicals or free ions, against all-electron X2C in PySCF in the same functional, with the coupling's operator by our own code. Each isotope below has VASP's error in a for the worst test with s-like spin, and for the worst with pure p or d spin, whose a comes from polarisation alone, where there was such a test. Those errors are percentages of the all-electron HSE06 value, and a positive one lies on the side away from zero. With p or d spin, much of r²SCAN's and PBEsol's difference from HSE06 in a is this error in the core's treatment, so b and the atoms' spins compare the functionals more fairly. The field gradients weren't tested in that way. Quadrupole couplings of B, Zn, Ga, Ge and In may be somewhat off. Searching 61 defects again, with three times the random moves, found a lower state at 7 of their 183 stable charges (4%).", "definitions": "Couplings are for H = S·A·I, with the state's whole spin S, and include the sign of the isotope's magnetic moment. The isotropic part a is the contact term. The axial part b is half of the dipolar principal value of largest size, so an axial tensor has a + 2b along its axis and a − b across it. At g = 2, 28.0 MHz splits a line by 1 mT. Vzz is the electric field gradient's principal value of largest size, and η is |Vxx − Vyy|/|Vzz|. In the methods other than HSE06, b and Vzz are from the principal values whose axes lie nearest to HSE06's. An atom's spin is the net spin, in electrons, of all the space that is nearer to it than to any other atom, so a vacancy's is shared among its neighbours. The parts by angular momentum are those within its PAW sphere, which misses much of a diffuse orbital and can take in some of a neighbour's. Places are in Å from the defect's middle. They and the axes are in the Cartesian frame of the primitive cell below. A small v is a vacancy.", "notes": ["In the search this charge was never the lowest, at any Fermi level in the gap, so it would be seen only out of equilibrium, as after light or irradiation.", "In HSE06 14% of the net spin lies on the half of the cell's atoms that are furthest from the defect and from its main spins, so its couplings probably depend on the cell's size."], "structure_in_HSE06": {"in_words": "One S lies on a 4-fold site of C, with 3 C at 1.71 to 1.84 Å and 1 Mg at 2.12 Å. One Mg lies 0.76 Å from a 4-fold site of C, with 9 C at 1.80 to 2.34 Å and 1 S at 2.12 Å. Those two atoms are 2.12 Å apart.", "atoms_as_element_x_y_z_spin": ["S 0.63 -0.60 -0.60 0.25", "Mg -0.63 0.60 0.60 0.00", "C 1.64 -1.70 0.24 0.02", "C 1.64 0.24 -1.70 0.02", "C 0.94 1.23 1.23 0.03", "C -1.25 1.20 -0.98 0.00", "C -1.25 -0.98 1.20 0.00", "C -0.30 -1.73 -1.73 0.17", "C -0.13 2.00 2.00 0.01", "C -2.03 0.08 1.99 0.00", "C -2.03 1.99 0.08 0.00"]}, "spin_on_all_atoms_by_element": {"HSE06": {"C": 0.75, "Mg": 0.0, "S": 0.25}, "DD-PBE0": {"C": 0.77, "Mg": 0.0, "S": 0.23}, "r²SCAN": {"C": 0.78, "Mg": 0.0, "S": 0.21}, "PBEsol": {"C": 0.83, "Mg": 0.0, "S": 0.17}}, "isotopes": {"³³S": {"I": "3/2", "γ/2π_MHz/T": 3.272, "Q_barn": -0.0678, "natural_abundance_percent": 0.76, "tests_on_radicals": {"with s-like spin": {"all_electron_a_in_HSE06_MHz": 230, "VASP's_error_percent": {"HSE06": 1, "r²SCAN": -3, "PBEsol": 3}}, "with pure p spin": {"all_electron_a_in_HSE06_MHz": 34.3, "VASP's_error_percent": {"HSE06": -1, "r²SCAN": -18, "PBEsol": 18}}, "VASP's_error_in_b_in_HSE06_percent": 0}}, "²⁵Mg": {"I": "5/2", "γ/2π_MHz/T": -2.608, "Q_barn": 0.199, "natural_abundance_percent": 10.0, "tests_on_radicals": {"with s-like spin": {"all_electron_a_in_HSE06_MHz": -177, "VASP's_error_percent": {"HSE06": 0, "r²SCAN": -6, "PBEsol": 0}}, "VASP's_error_in_b_in_HSE06_percent": 1}}, "¹³C": {"I": "1/2", "γ/2π_MHz/T": 10.708, "natural_abundance_percent": 1.07, "tests_on_radicals": {"with s-like spin": {"all_electron_a_in_HSE06_MHz": 288, "VASP's_error_percent": {"HSE06": 1, "r²SCAN": 9, "PBEsol": 5}}, "with pure p spin": {"all_electron_a_in_HSE06_MHz": 83.2, "VASP's_error_percent": {"HSE06": 5, "r²SCAN": 40, "PBEsol": 19}}, "VASP's_error_in_b_in_HSE06_percent": 3}}}, "about_the_shells": "No symmetry was imposed on the runs. The approximate point group has those of the crystal's operations that keep the nearby atoms within 0.07 Å (0.2 Å in a flexible network, if its bonds match), and the main spins and their couplings within 15%, in HSE06 or on a mesh if one was run. Spins and tensors are averaged over it, since the supercell and its k-point often have less symmetry than the defect. Where they split like nuclei by more than that, the group found is too low. A shell is the nuclei of one element that lie about as far from the defect's middle and whose principal values match within about 5% of the largest, by symmetry or by chance. Its values are their mean, and its place, neighbours and axis are those of one of them. Only the defect's own atoms, those with the most spin and the most strongly coupled are given, and none that lies nearly as close to the defect's image in the next cell. The values are for one frozen structure, whose spin can be gathered on fewer atoms than ESR finds. A real centre that hops or tunnels between like distortions shows their average, and one on another of the host's sites may differ.", "approximate_point_group": "Cs", "shells": [{"nucleus": "³³S", "count": 1, "role": "the defect's own and the one with the most spin in HSE06", "place_Å": "0.63 -0.60 -0.60", "neighbours": "3 C at 1.71 to 1.84 Å and 1 Mg at 2.12 Å", "spin_on_each_atom": {"HSE06": 0.249, "DD-PBE0": 0.232, "r²SCAN": 0.214, "PBEsol": 0.17}, "spin_in_its_sphere_in_HSE06": {"s": 0.008, "p": 0.127, "d": 0.055}, "isotropic_a_MHz": {"HSE06": 26.9, "DD-PBE0": 21.8, "r²SCAN": 25.7, "PBEsol": 14.5}, "axial_b_MHz": {"HSE06": 24.7, "DD-PBE0": 23.0, "r²SCAN": 21.1, "PBEsol": 16.8}, "principal_values_in_HSE06_MHz": [76.4, 4.83, -0.41], "axis_of_b_in_HSE06": "0.75 0.47 0.47", "quadrupole_coupling_eQVzz/h_MHz": {"HSE06": -24.7, "DD-PBE0": -23.9, "r²SCAN": -22.5, "PBEsol": -20.8}, "η_in_HSE06": 0.95}, {"nucleus": "²⁵Mg", "count": 1, "role": "the defect's own", "place_Å": "-0.63 0.60 0.60", "from_the_nearest_atom_with_the_most_spin_Å": 2.12, "neighbours": "9 C at 1.80 to 2.34 Å and 1 S at 2.12 Å", "spin_on_each_atom": {"HSE06": 0.002, "DD-PBE0": 0.002, "r²SCAN": 0.001, "PBEsol": 0.003}, "spin_in_its_sphere_in_HSE06": {"p": -0.001, "d": 0.001}, "isotropic_a_MHz": {"HSE06": 0.36, "DD-PBE0": 0.3, "r²SCAN": 0.3, "PBEsol": 0.06}, "axial_b_MHz": {"HSE06": -0.11, "DD-PBE0": -0.11, "r²SCAN": -0.1, "PBEsol": -0.12}, "principal_values_in_HSE06_MHz": [0.56, 0.38, 0.14], "axis_of_b_in_HSE06": "0.64 0.54 0.54", "quadrupole_coupling_eQVzz/h_MHz": {"HSE06": 33.0, "DD-PBE0": 32.6, "r²SCAN": 32.3, "PBEsol": 31.5}, "η_in_HSE06": 0.06}, {"nucleus": "¹³C", "count": 1, "place_Å": "-0.30 -1.73 -1.73", "from_the_nearest_atom_with_the_most_spin_Å": 1.84, "neighbours": "3 C at 1.50 to 1.52 Å and 1 S at 1.84 Å", "spin_on_each_atom": {"HSE06": 0.167, "DD-PBE0": 0.153, "r²SCAN": 0.142, "PBEsol": 0.109}, "spin_in_its_sphere_in_HSE06": {"s": 0.027, "p": 0.099}, "isotropic_a_MHz": {"HSE06": 191, "DD-PBE0": 175, "r²SCAN": 171, "PBEsol": 130}, "core's_part_of_a_in_HSE06_MHz": -18.7, "axial_b_MHz": {"HSE06": 17.8, "DD-PBE0": 16.4, "r²SCAN": 15.5, "PBEsol": 11.3}, "principal_values_in_HSE06_MHz": [227, 174, 173], "axis_of_b_in_HSE06": "0.60 0.57 0.57"}, {"nucleus": "¹³C", "count": 1, "place_Å": "3.35 -1.62 -1.62", "from_the_nearest_atom_with_the_most_spin_Å": 3.07, "neighbours": "4 C at 1.54 to 1.55 Å", "spin_on_each_atom": {"HSE06": 0.009, "DD-PBE0": 0.01, "r²SCAN": 0.01, "PBEsol": 0.01}, "spin_in_its_sphere_in_HSE06": {"s": 0.004, "p": 0.003}, "isotropic_a_MHz": {"HSE06": 35.0, "DD-PBE0": 35.4, "r²SCAN": 34.1, "PBEsol": 35.3}, "core's_part_of_a_in_HSE06_MHz": 0.48, "axial_b_MHz": {"HSE06": 0.86, "DD-PBE0": 0.86, "r²SCAN": 0.95, "PBEsol": 0.8}, "principal_values_in_HSE06_MHz": [36.7, 34.4, 33.9], "axis_of_b_in_HSE06": "0.84 -0.39 -0.39"}, {"nucleus": "¹³C", "count": 2, "place_Å": "1.64 -1.70 0.24", "from_the_nearest_atom_with_the_most_spin_Å": 1.71, "neighbours": "3 C at 1.52 to 1.54 Å and 1 S at 1.71 Å", "spin_on_each_atom": {"HSE06": 0.02, "DD-PBE0": 0.02, "r²SCAN": 0.017, "PBEsol": 0.017}, "spin_in_its_sphere_in_HSE06": {"s": 0.004, "p": -0.001}, "isotropic_a_MHz": {"HSE06": 32.5, "DD-PBE0": 31.9, "r²SCAN": 29.9, "PBEsol": 28.1}, "core's_part_of_a_in_HSE06_MHz": 1.15, "axial_b_MHz": {"HSE06": 0.99, "DD-PBE0": 0.97, "r²SCAN": 0.85, "PBEsol": 0.76}, "principal_values_in_HSE06_MHz": [34.4, 32.0, 31.0], "axis_of_b_in_HSE06": "0.67 -0.46 0.58"}, {"nucleus": "¹³C", "count": 2, "place_Å": "1.63 1.99 0.18", "from_the_nearest_atom_with_the_most_spin_Å": 2.89, "neighbours": "4 C at 1.47 to 1.57 Å", "spin_on_each_atom": {"HSE06": 0.007, "DD-PBE0": 0.007, "r²SCAN": 0.006, "PBEsol": 0.006}, "spin_in_its_sphere_in_HSE06": {"s": 0.004}, "isotropic_a_MHz": {"HSE06": 31.6, "DD-PBE0": 31.9, "r²SCAN": 31.0, "PBEsol": 31.9}, "core's_part_of_a_in_HSE06_MHz": 0.88, "axial_b_MHz": {"HSE06": 0.58, "DD-PBE0": 0.53, "r²SCAN": 0.51, "PBEsol": 0.34}, "principal_values_in_HSE06_MHz": [32.7, 31.3, 30.7], "axis_of_b_in_HSE06": "0.46 0.87 0.19"}, {"nucleus": "¹³C", "count": 1, "place_Å": "0.94 1.23 1.23", "from_the_nearest_atom_with_the_most_spin_Å": 2.61, "neighbours": "3 C at 1.47 to 1.52 Å and 1 Mg at 1.80 Å", "spin_on_each_atom": {"HSE06": 0.028, "DD-PBE0": 0.027, "r²SCAN": 0.024, "PBEsol": 0.026}, "spin_in_its_sphere_in_HSE06": {"s": 0.003, "p": 0.01}, "isotropic_a_MHz": {"HSE06": 25.0, "DD-PBE0": 23.9, "r²SCAN": 22.8, "PBEsol": 21.3}, "core's_part_of_a_in_HSE06_MHz": -1.63, "axial_b_MHz": {"HSE06": 2.25, "DD-PBE0": 2.2, "r²SCAN": 2.07, "PBEsol": 2.11}, "principal_values_in_HSE06_MHz": [29.5, 23.0, 22.5], "axis_of_b_in_HSE06": "0.76 0.46 0.46"}, {"nucleus": "¹³C", "count": 2, "place_Å": "2.50 1.08 -0.73", "from_the_nearest_atom_with_the_most_spin_Å": 2.52, "neighbours": "4 C at 1.53 to 1.55 Å", "spin_on_each_atom": {"HSE06": 0.019, "DD-PBE0": 0.018, "r²SCAN": 0.017, "PBEsol": 0.016}, "spin_in_its_sphere_in_HSE06": {"s": 0.003, "p": 0.002}, "isotropic_a_MHz": {"HSE06": 25.3, "DD-PBE0": 25.4, "r²SCAN": 26.8, "PBEsol": 24.7}, "core's_part_of_a_in_HSE06_MHz": 0.43, "axial_b_MHz": {"HSE06": 0.58, "DD-PBE0": 0.56, "r²SCAN": 0.62, "PBEsol": 0.45}, "principal_values_in_HSE06_MHz": [26.4, 25.1, 24.3], "axis_of_b_in_HSE06": "-0.07 0.60 0.80"}], "agreement_between_methods": {"about": "Each is against HSE06. The overlap is 1 − Σ|s − s′|/Σ(|s| + |s′|) over all atoms, and is 1 where their spins are the same. The counts and the mean are over the shells above that have a principal value of 5 MHz or more in HSE06, and the mean is of the changes' sizes, in the principal value whose axis lies nearest to that of HSE06's largest.", "DD-PBE0": {"overlap_of_the_atoms'_spins": 0.97, "shells_with_the_same_sign_of_a": "7 of 7", "same_strongest_shell": true, "mean_change_in_the_largest_principal_value_percent": 4}, "r²SCAN": {"overlap_of_the_atoms'_spins": 0.92, "shells_with_the_same_sign_of_a": "7 of 7", "same_strongest_shell": true, "mean_change_in_the_largest_principal_value_percent": 7}, "PBEsol": {"overlap_of_the_atoms'_spins": 0.84, "shells_with_the_same_sign_of_a": "7 of 7", "same_strongest_shell": true, "mean_change_in_the_largest_principal_value_percent": 14}}, "host_crystal": {"space_group": "Fd-3m", "primitive_cell_Å": ["0.0000 1.7799 -1.7799", "-1.7799 -1.7799 0.0000", "0.0000 1.7799 1.7799"], "supercell_matrix": [[-3, 0, 3], [-3, 0, -3], [-3, -6, -3]], "nearest_image_Å": 10.7}, "run_times": ["a rough start in PBEsol or PBEsol+U, an HSE06 relaxation, and the couplings in HSE06 and then in the three other methods, in VASP (216 atoms): 2,224 s on 16 vCPUs (Intel Xeon)."]}